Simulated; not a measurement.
{"formula": "Ca3Ag8Bi", "space_group": "R3m", "property": "optical response and colour of a metal", "method": {"name": "r²SCAN", "program": "dft", "known_error": "In our tests on 21 metals, its reflectance near 633 nm missed the measured one by 4 percentage points in the median, but by 19 to 28 in copper, TiN and AuAl₂, and in an earlier test by 38 in VN."}, "notes": ["The spectrum is that of independent particles, without local fields or spin–orbit coupling. The free electrons' damping isn't calculated, but taken as 0.1 eV. The transitions between bands are smeared by 0.1 eV, and their lifetimes, which would smooth peaks and dips, are left out.", "A reflectance is a flat surface's at normal incidence, and the colour is that of its mirror reflection in daylight. They and ε are means over polarisations. The film is free-standing and has that mean ε, and the sunlight is AM1.5G. The sphere is far smaller than the wavelength, and a value for a range is a mean over photon energy.", "r²SCAN puts the filled d bands of Ag too high, so any transitions from them begin too low, in a true metal by some tenths of an eV.", "The lowest plasmon is taken as the first energy at which ε₁ rises through zero with an ε₂ under 2, or under 5 if that zero is sharp. The strongest peak of energy loss can lie far higher. Over 8 eV ε₁ often grazes zero, so the plasmon can be many eV wide, and another zero could have counted. Its energy hasn't been tested against measurement."], "values": {"unscreened_plasma_energy_of_free_electrons_eV": 2.97, "least_unscreened_plasma_energy_over_polarisations_eV": 2.62, "polarisation_of_plasmon_and_onset": "across c", "lowest_plasmon_eV": 9.13, "interband_onset_eV": null, "reflectance_percent": {"450 nm": 58, "550 nm": 60, "633 nm": 65, "650 nm": 66}, "permittivity_at_633_nm": {"ε1": -10, "ε2": 15}, "interband_ε2": {"0.5 eV": 97, "0.75 eV": 84, "1 eV": 47, "1.25 eV": 31, "1.5 eV": 23, "2 eV": 14, "3 eV": 7.1, "5 eV": 4.0}, "plasmonic_quality_−ε1/ε2_at_633_nm": 0.69, "colour_CIELAB": {"L*": 83, "a*": 2, "b*": 3, "C*": 3}, "sunlight_absorbed_by_an_opaque_piece_percent": 33, "daylight_through_a_10_nm_film_percent": 32, "width_of_hyperbolic_range_eV": 0.0, "absorption_of_a_small_sphere_in_water_um2_per_um3": {"400 to 700 nm": 24, "700 to 1350 nm": 4.5}, "mean_interband_ε2_from_800_to_2500_nm": 54}, "structure": {"cell": {"a": 5.655, "c": 28.267}, "sites": [["Ca", "3a", 0, 0, 0], ["Ca", "3a", 0, 0, 0.1287], ["Ca", "3a", 0, 0, 0.5135], ["Ag", "3a", 0, 0, 0.3193], ["Ag", "3a", 0, 0, 0.8184], ["Ag", "9b", 0.1652, 0.8348, 0.4039], ["Ag", "9b", 0.1684, 0.8316, 0.8996], ["Bi", "3a", 0, 0, 0.6335]], "relaxed_in": "r²SCAN", "starting_structure": "a calculated one from the Alexandria database"}, "ground_state": {"method": "r²SCAN", "program": "dft", "energy_above_hull_meV_per_atom": 88, "magnetic_order": "none"}, "notes_on_the_results": {"notes": ["The free electrons' plasma energy is 2.97 eV (3.1 across c and 2.6 along c). The plasmon is given for light polarised across c, where the crystal conducts best. That polarisation's ε₁ first rises through zero at 0.32 eV, but with an ε₂ of 154 that is too damped to count as a plasmon. The lowest zero that is sharp, or has little loss, is the plasmon at 9.13 eV.", "For light polarised across c, the ε₂ of the transitions between bands is already over 1 at 0.3 eV, the lowest energy that is looked at, so no onset is given. A clear window, in which it stays under 1 just above the plasmon, is looked for only where the plasmon lies under 5 eV.", "The absorption of a small sphere of it in water has no strong, clear peak between 0.5 and 5 eV, but rises to 91 μm² per μm³ by 5 eV. The sphere's plasmon needs ε₁ near −3.5 and a small ε₂.", "From 0.37 eV to 0.78 eV, ε₁ is negative for one polarisation and positive for another. But to count as hyperbolic it has to be larger in size than ε₂ in both, and no such range is 0.05 eV wide. Within that stretch it comes nearest at 0.68 eV, where ε is −20 + 94i across c and 19 + 88i along c."]}, "run_times": {"this_property": ["r²SCAN single point with independent-particle optics (12 atoms, 256 k-points, 188 bands, k·p interpolation between the k-points): 3.1 min on 4 vCPUs (Intel Xeon)."]}}